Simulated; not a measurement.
{"formula": "Sr2La3PaN6", "space_group": "C2/m", "property": "elastic stiffness", "method": {"name": "r²SCAN, from the stresses under strains of about 1% with the atoms relaxed, at 0 K", "program": "dft", "known_error": "In our tests of r²SCAN on semiconductors and insulators without moments, the bulk modulus was typically 6% from the measured one (167 crystals), and the shear modulus 4%, mostly too high (57), but no tested crystal had Pa."}, "notes": ["The constants are the independent ones, in Voigt's notation, with x along a and y in the plane of a and b.", "The first three moduli are a polycrystal's, as Hill's means of Reuss's and Voigt's bounds, and they give the sound speeds and the Debye temperature. The hydrostatic bulk modulus is a single crystal's, in the limit of zero pressure. The minimum conductivity is Cahill's estimate of what vibrations alone would carry in the same solid fully disordered, at high temperature, and isn't the crystal's.", "An elastically stable crystal can still have unstable vibrations.", "The values leave out spin–orbit coupling.", "The remaining notes are on the crystal's structure and ground state.", "Few compounds of Pa have been made, so a missing competing phase is likelier than usual.", "With spin–orbit coupling a gap in r²SCAN is usually too narrow, so it needn't be nearer the real one than the gap without."], "values": {"bulk_modulus_GPa": 112, "shear_modulus_GPa": 58.8, "young_modulus_GPa": 150, "poisson_ratio": 0.28, "elastically_stable": true, "elastic_constants_GPa": {"C11": 201, "C12": 68.7, "C13": 72.5, "C22": 183, "C23": 56.9, "C33": 230, "C44": 45.3, "C55": 65.6, "C66": 58.6, "C15": 18.3, "C25": -11.2, "C35": 0.2, "C46": -15.8}, "density_g_per_cm3": 6.95, "hydrostatic_bulk_modulus_GPa": 111, "bulk_modulus_bounds_GPa": [111, 112], "shear_modulus_bounds_GPa": [55.8, 61.7], "universal_anisotropy_index": 0.53, "bulk_over_shear_modulus": 1.9, "young_moduli_along_x_y_z_GPa": [156, 151, 198], "linear_compressibilities_along_x_y_z_per_TPa": [2.84, 3.58, 2.56], "longitudinal_sound_speed_km_per_s": 5.23, "transverse_sound_speed_km_per_s": 2.91, "mean_sound_speed_km_per_s": 3.24, "debye_temperature_K": 367, "minimum_lattice_thermal_conductivity_W_per_m_K": 0.89}, "structure": {"cell": {"a": 6.443, "b": 11.178, "c": 6.384, "beta": 109.58}, "sites": [["Sr", "4g", 0, 0.167, 0], ["La", "2c", 0, 0, 0.5], ["La", "4h", 0, 0.3379, 0.5], ["Pa", "2b", 0, 0.5, 0], ["N", "4i", 0.2902, 0, 0.2494], ["N", "8j", 0.2229, 0.3573, 0.2424]], "relaxed_in": "r²SCAN", "starting_structure": "a calculated one from the Alexandria database"}, "ground_state": {"method": "r²SCAN", "program": "dft", "energy_above_hull_meV_per_atom": 13, "magnetic_order": "none"}, "notes_on_the_results": {"notes": ["The remaining notes are on the crystal's structure and ground state.", "At its size, the gap in r²SCAN is typically 20 to 40% too narrow, by our tests, and can be under half the real one."]}, "run_times": {"this_property": ["r²SCAN relaxation in a fixed cell for the elastic constants, 9 runs (12 atoms, 100 k-points): from 12 s (3 steps) to 45 s (4 steps) on 16 vCPUs (Intel Xeon), summing to 3.6 min."]}}